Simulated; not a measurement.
{"material": "amorphous SiO₂/largely crystalline HfO₂ with an oxide layer of Ti, at 10.9×10¹⁴ cations/cm²", "family": "thinner and thicker dipole layers between amorphous silica and largely crystalline hafnia", "design": {"dopant": "Ti", "codopant": null, "share": 50, "cations": 12}, "added_cations_1e14_per_cm2": {"Ti": 10.88}, "method": "Learned potentials made this structure. NEP89 quenched the two films, and PET-MAD relaxed them, and then, with every mass set to 25 u, melted the middle of the stack at 5000 K, held it at 3200 K for 4.5 ps, cooled it to 1400 K in 9 ps and then to 100 K, and relaxed it. r²SCAN at 500 eV (PAW, Γ point, dipole correction) then relaxed it for up to 12 steps, towards 0.12 eV/Å. Atoms tagged 0 stayed where the potentials put them, and those tagged 2 moved as one body. The undoped stacks' and crystalline oxides' values were calculated beforehand in the DFT code, with the same PAW files. A threshold shift is the vacuum step of a blank, which is the same stack with a layer of HfO₂, less this stack's. The blank's layer has as many cations as this one. What HSE06 adds to the blank is taken from a blank with eight. No cell was tested for whether bonds still join the silica to the hafnia.", "check_against_measurements": "At this dose the method failed its check. With La, Al and Y, mean shifts from the blank were 0.37 V off, where predicting no shift gives 0.29, though the three came out in the measured order. From the stack with no layer, which wasn't the check's zero, they were 0.20 V off. The measured values were interpolated or scaled from other doses, and the other elements and quantities are unchecked at this one. Measured with Ti alone, in other stacks: about +0.25 V for 1 nm of its oxide (Maeng et al., Applied Physics Letters 96, 082905, 2010).", "limits": "There is no silicon channel, gate metal or fixed charge, and the layer was put at the interface by hand. The potentials have no explicit long-range electrostatics. PET-MAD's energies favour large dipoles more than r²SCAN's do, so it probably exaggerates differences between layers. The slab's free faces can set its gap. The melt's height is fixed by an assumed volume for each oxide, which the added thickness mostly repeats.", "note": "This is one small glass. Its step scatters from glass to glass by 0.6 to 1.2 V, depending on the layer, so only the mean of many is a prediction. A state's shares are as the DFT code divides it among the atoms, and another division would give other shares.", "zero_of_the_shifts": "The blank only adds HfO₂ to HfO₂, which should shift nothing, yet its vacuum step lies 0.41 ± 0.05 V from that of the stack with no layer, for an unknown cause. So the zero of these shifts is unsure by about that much, and those from the blank were mostly more negative than the measured ones. This layer's mean shift is negative from the blank and positive from the stack with no layer, so the calculation doesn't show which way it moves a threshold.", "threshold_shift_of_all_cells_V": {"mean": -0.198, "standard_error": 0.073, "cells": 126, "mean_from_the_stack_with_no_layer": 0.211}, "r2SCAN": {"vacuum_step_hafnia_less_silica_eV": -1.401, "slab_gap_eV": 3.099, "highest_filled_state_shares": {"Si": 0.0, "O": 0.95, "Hf": 0.04, "Ti": 0.01}, "lowest_empty_state_shares": {"Si": 0.0, "O": 0.19, "Hf": 0.02, "Ti": 0.79}, "threshold_shift_V": -0.361, "largest_force_left_eV_per_angstrom": 0.727, "dopants": {"Ti": {"effective_coordination_number": 4.35, "oxygen_bond_angstrom": 1.875, "share_of_its_oxygens_on_Si": 0.28, "share_of_its_oxygens_on_Hf": 0.46}}, "Si_O_Si_bridges": 42, "oxygens_on_one_Si": 12, "O_O_bonds": 0}, "structure_from_the_learned_potentials": {"cell_angstrom": [10.5, 10.5, 30.0], "elements": "Si O O Si O O O O O O O O O O Si O O O O Si O Si O Si O O O Si O O Si O Si Si O O O O O Si O O Si Si Si Si Si O O O O O O Si Si O O O Si Si Si Si O O O O O O Si Si O O O O Hf O O Hf Hf O O Hf O O O O O Hf Hf O O Hf Hf O O Hf O O O O O Hf O O O Hf Hf Hf O O Hf O O O Hf O O O O O O O O Hf O Hf Hf Hf Hf O O O O O O O O Hf Hf Hf Hf O O O O Ti O Ti O O O O Ti Ti O Ti O Ti O O O Ti O O Ti O Ti O O O O O O O Ti Ti Ti O O O", "tags": "100111110011010010000000101011011001100100010100000110010011110011111001221221222221111112221121211121212221121212221122112211212111221212221111111111111111111111111111111111111111", "positions_angstrom": [[5.048, 5.245, 9.835], [6.033, 1.217, 6.261], [3.886, 8.082, 8.577], [4.512, 6.628, 16.148], [2.373, 3.214, 12.302], [8.914, 7.311, 10.968], [10.385, 0.909, 9.202], [6.377, 4.519, 10.406], [4.447, 2.524, 7.988], [1.002, 2.716, 5.225], [5.514, 7.111, 17.37], [9.753, 1.795, 11.592], [8.086, 0.843, 7.947], [1.484, 7.905, 9.715], [3.244, 1.565, 8.518], [6.092, 9.52, 7.794], [0.735, 6.415, 11.782], [9.304, 9.105, 7.996], [6.905, 5.936, 5.99], [1.547, 9.244, 5.828], [5.449, 5.414, 8.24], [9.769, 4.477, 8.457], [0.288, 3.91, 7.357], [2.596, 6.413, 5.951], [7.877, 10.454, 12.505], [10.462, 9.365, 5.549], [8.6, 9.898, 10.275], [6.982, 0.121, 6.964], [3.303, 7.755, 16.021], [3.624, 4.432, 10.166], [2.14, 1.703, 5.839], [8.848, 4.816, 11.639], [4.625, 8.069, 11.374], [4.805, 9.402, 8.764], [7.857, 9.764, 5.895], [9.156, 3.21, 9.28], [3.019, 8.055, 11.794], [8.753, 5.523, 7.767], [1.642, 5.239, 5.353], [6.168, 4.766, 14.521], [5.622, 3.816, 6.089], [9.032, 7.354, 5.932], [8.516, 5.862, 6.203], [10.223, 2.265, 10.088], [4.952, 2.414, 6.437], [2.586, 3.269, 10.712], [9.152, 8.893, 6.361], [4.192, 6.049, 5.932], [2.104, 0.169, 5.287], [2.278, 7.878, 5.246], [9.487, 4.816, 5.342], [3.103, 1.856, 10.086], [0.411, 8.968, 11.893], [5.515, 5.344, 6.604], [2.284, 7.912, 8.329], [5.091, 9.293, 10.363], [2.138, 6.531, 7.506], [2.01, 1.713, 7.475], [9.111, 10.449, 8.866], [1.47, 7.832, 11.337], [9.834, 5.964, 11.012], [7.301, 4.233, 11.698], [3.814, 0.082, 8.355], [1.738, 9.137, 7.432], [10.379, 5.483, 9.579], [5.517, 6.243, 14.925], [4.938, 6.65, 10.648], [7.483, 4.312, 15.348], [8.351, 1.547, 12.446], [0.465, 4.179, 5.767], [3.65, 2.209, 5.49], [1.407, 1.145, 14.425], [7.317, 10.174, 24.709], [2.069, 3.163, 24.726], [7.581, 8.516, 20.638], [2.069, 10.167, 24.714], [4.512, 6.66, 24.775], [2.181, 8.364, 20.598], [5.942, 3.163, 23.235], [9.756, 3.167, 24.772], [7.316, 3.17, 24.702], [0.696, 10.168, 23.243], [9.758, 6.67, 24.766], [0.941, 6.61, 20.991], [9.017, 1.513, 19.081], [8.283, 9.161, 18.622], [3.808, 4.936, 19.236], [5.052, 3.282, 19.443], [7.736, 5.1, 20.625], [2.069, 6.67, 24.725], [4.513, 3.158, 24.77], [0.698, 3.169, 23.252], [2.435, 4.87, 20.696], [6.301, 3.225, 21.138], [10.082, 4.918, 22.957], [5.085, 10.334, 19.436], [2.105, 8.415, 22.763], [0.926, 10.173, 21.056], [8.802, 10.199, 20.921], [6.287, 6.704, 21.122], [7.353, 8.417, 22.758], [10.203, 3.224, 19.264], [10.08, 8.419, 22.951], [3.497, 6.755, 20.937], [2.108, 4.92, 22.77], [8.611, 8.418, 24.34], [3.361, 1.41, 24.348], [7.666, 1.554, 20.682], [6.713, 9.322, 15.569], [7.355, 4.925, 22.754], [2.299, 1.376, 20.658], [4.512, 10.16, 24.773], [9.169, 5.06, 19.069], [9.758, 10.168, 24.766], [8.608, 1.418, 24.337], [7.352, 1.418, 22.751], [9.989, 3.63, 17.096], [3.44, 10.019, 20.636], [10.081, 1.421, 22.953], [4.825, 1.411, 22.951], [2.168, 2.979, 17.217], [6.313, 5.006, 19.248], [4.83, 4.914, 22.96], [3.361, 8.41, 24.348], [3.505, 3.06, 20.864], [4.945, 6.601, 19.455], [8.608, 4.918, 24.34], [10.032, 10.25, 19.352], [5.943, 10.164, 23.24], [0.958, 3.061, 21.036], [8.178, 7.486, 16.524], [5.451, 9.991, 17.482], [2.105, 1.423, 22.763], [4.829, 8.412, 22.957], [3.678, 5.339, 16.592], [7.318, 6.669, 24.719], [8.566, 1.825, 13.986], [0.699, 6.668, 23.248], [5.948, 6.664, 23.245], [3.364, 4.911, 24.353], [8.595, 2.68, 15.736], [6.002, 8.433, 19.327], [3.891, 1.351, 16.166], [3.171, 7.971, 18.731], [5.1, 3.288, 17.467], [2.574, 1.307, 17.457], [10.224, 5.969, 15.089], [0.518, 10.493, 15.575], [0.068, 8.739, 15.321], [0.614, 8.428, 19.124], [4.982, 3.673, 14.718], [1.045, 3.205, 10.143], [6.907, 8.552, 17.344], [9.256, 7.513, 15.079], [9.779, 0.897, 16.347], [6.632, 9.454, 13.658], [6.575, 4.916, 12.961], [3.912, 3.542, 16.209], [8.405, 8.231, 13.549], [5.528, 8.361, 12.691], [8.839, 6.956, 20.462], [2.006, 8.044, 17.303], [5.639, 0.385, 14.023], [0.862, 6.594, 17.425], [10.477, 6.396, 19.257], [6.214, 1.502, 19.304], [1.401, 2.862, 13.837], [1.721, 10.052, 16.994], [1.044, 1.306, 19.014], [8.795, 3.304, 20.785], [3.672, 1.375, 18.97], [1.079, 4.847, 19.221], [6.991, 1.622, 16.306], [6.256, 10.222, 21.127], [5.666, 0.569, 15.89], [0.584, 4.628, 15.942], [9.083, 8.921, 11.753], [7.317, 2.608, 11.807], [10.333, 3.492, 14.587], [2.161, 4.024, 14.977]]}, "structure_after_r2SCAN": {"cell_angstrom": [10.5, 10.5, 30.0], "elements": "Si O O Si O O O O O O O O O O Si O O O O Si O Si O Si O O O Si O O Si O Si Si O O O O O Si O O Si Si Si Si Si O O O O O O Si Si O O O Si Si Si Si O O O O O O Si Si O O O O Hf O O Hf Hf O O Hf O O O O O Hf Hf O O Hf Hf O O Hf O O O O O Hf O O O Hf Hf Hf O O Hf O O O Hf O O O O O O O O Hf O Hf Hf Hf Hf O O O O O O O O Hf Hf Hf Hf O O O O Ti O Ti O O O O Ti Ti O Ti O Ti O O O Ti O O Ti O Ti O O O O O O O Ti Ti Ti O O O", "tags": "100111110011010010000000101011011001100100010100000110010011110011111001221221222221111112221121211121212221121212221122112211212111221212221111111111111111111111111111111111111111", "positions_angstrom": [[5.158, 5.281, 9.856], [6.033, 1.217, 6.261], [3.886, 8.082, 8.577], [4.712, 7.497, 16.016], [2.547, 3.364, 12.186], [9.094, 7.433, 10.896], [10.378, 0.907, 9.234], [6.464, 4.54, 10.533], [4.447, 2.524, 7.988], [1.002, 2.716, 5.225], [5.646, 8.022, 17.275], [9.875, 1.974, 11.613], [8.086, 0.843, 7.947], [1.512, 7.953, 9.728], [3.244, 1.565, 8.518], [6.092, 9.52, 7.794], [0.869, 6.455, 11.749], [9.304, 9.105, 7.996], [6.905, 5.936, 5.99], [1.547, 9.244, 5.828], [5.449, 5.414, 8.24], [9.769, 4.477, 8.457], [0.288, 3.91, 7.357], [2.596, 6.413, 5.951], [7.98, 10.837, 12.621], [10.462, 9.365, 5.549], [8.547, 9.977, 10.323], [6.982, 0.121, 6.964], [3.631, 8.74, 15.845], [3.728, 4.469, 10.085], [2.14, 1.703, 5.839], [9.012, 4.954, 11.603], [4.72, 8.134, 11.377], [4.805, 9.402, 8.764], [7.857, 9.764, 5.895], [9.176, 3.231, 9.308], [3.117, 8.099, 11.793], [8.753, 5.523, 7.767], [1.642, 5.239, 5.353], [6.407, 5.537, 14.441], [5.622, 3.816, 6.089], [9.032, 7.354, 5.932], [8.516, 5.862, 6.203], [10.291, 2.304, 10.064], [4.952, 2.414, 6.437], [2.676, 3.328, 10.603], [9.152, 8.893, 6.361], [4.192, 6.049, 5.932], [2.104, 0.169, 5.287], [2.278, 7.878, 5.246], [9.487, 4.816, 5.342], [3.144, 1.864, 10.087], [0.51, 9.033, 11.91], [5.515, 5.344, 6.604], [2.284, 7.912, 8.329], [5.132, 9.337, 10.34], [2.138, 6.531, 7.506], [2.01, 1.713, 7.475], [9.089, 10.449, 8.889], [1.569, 7.901, 11.345], [9.979, 6.072, 10.934], [7.449, 4.531, 11.832], [3.814, 0.082, 8.355], [1.738, 9.137, 7.432], [10.461, 5.515, 9.512], [5.834, 7.008, 14.92], [5.046, 6.7, 10.663], [7.728, 5.014, 15.239], [8.652, 1.822, 12.691], [0.465, 4.179, 5.767], [3.65, 2.209, 5.49], [1.582, 1.961, 14.609], [7.603, 11.326, 24.539], [2.356, 4.315, 24.556], [7.852, 9.667, 20.465], [2.356, 11.32, 24.544], [4.799, 7.812, 24.606], [2.373, 9.578, 20.46], [6.228, 4.315, 23.065], [10.043, 4.319, 24.602], [7.603, 4.323, 24.533], [0.983, 11.321, 23.073], [10.045, 7.822, 24.596], [1.188, 7.721, 20.818], [9.105, 2.724, 18.905], [8.453, 10.229, 18.333], [4.032, 6.089, 19.026], [5.3, 4.45, 19.244], [7.987, 6.224, 20.462], [2.355, 7.822, 24.555], [4.799, 4.31, 24.6], [0.985, 4.322, 23.082], [2.648, 5.995, 20.486], [6.525, 4.354, 20.956], [10.368, 6.07, 22.787], [5.25, 11.388, 19.237], [2.392, 9.568, 22.593], [1.207, 11.36, 20.935], [9.036, 11.334, 20.599], [6.541, 7.832, 20.97], [7.64, 9.57, 22.588], [10.388, 4.356, 19.171], [10.366, 9.571, 22.781], [3.697, 7.899, 20.75], [2.395, 6.073, 22.6], [8.898, 9.57, 24.17], [3.647, 2.563, 24.178], [7.832, 2.662, 20.49], [6.873, 10.041, 15.381], [7.641, 6.078, 22.584], [2.486, 2.467, 20.448], [4.798, 11.313, 24.603], [9.408, 6.183, 18.916], [10.044, 11.32, 24.596], [8.894, 2.57, 24.167], [7.638, 2.571, 22.581], [10.111, 4.463, 16.975], [3.717, 11.178, 20.568], [10.367, 2.574, 22.783], [5.112, 2.564, 22.781], [2.254, 3.981, 16.898], [6.549, 6.114, 19.094], [5.117, 6.066, 22.79], [3.647, 9.562, 24.178], [3.732, 4.143, 20.552], [5.176, 7.724, 19.364], [8.895, 6.07, 24.17], [10.151, 11.419, 18.902], [6.229, 11.316, 23.07], [1.208, 4.212, 20.872], [8.338, 8.261, 16.514], [5.652, 10.952, 17.265], [2.391, 2.575, 22.593], [5.115, 9.564, 22.788], [3.726, 6.255, 16.281], [7.605, 7.822, 24.549], [9.331, 1.908, 14.19], [0.986, 7.821, 23.078], [6.234, 7.816, 23.075], [3.65, 6.064, 24.183], [8.821, 3.412, 15.678], [6.257, 9.516, 19.146], [4.03, 2.276, 15.963], [3.454, 9.298, 18.623], [5.256, 4.306, 17.263], [2.622, 2.249, 17.174], [10.612, 6.781, 15.194], [0.302, 11.373, 15.406], [-0.025, 9.659, 15.08], [0.754, 9.634, 19.11], [5.168, 4.5, 14.536], [1.121, 3.239, 10.07], [7.082, 9.471, 17.221], [9.382, 8.161, 15.072], [9.874, 1.652, 16.701], [6.568, 9.908, 13.534], [6.815, 5.578, 12.876], [4.071, 4.443, 15.989], [8.492, 8.482, 13.465], [5.625, 8.567, 12.656], [9.071, 8.093, 20.297], [2.362, 9.177, 17.147], [5.461, 0.77, 13.76], [1.125, 7.912, 17.412], [10.714, 7.567, 19.121], [6.316, 2.59, 19.126], [1.495, 3.495, 13.671], [1.753, 11.001, 16.777], [1.18, 2.452, 18.813], [9.013, 4.428, 20.682], [3.722, 2.25, 18.648], [1.305, 5.958, 19.001], [7.073, 2.387, 15.751], [6.492, 11.338, 20.931], [5.704, 1.317, 15.581], [0.838, 5.246, 15.789], [9.175, 9.007, 11.764], [7.584, 3.018, 12.451], [10.407, 4.213, 14.483], [2.318, 4.75, 14.599]]}, "run_times": ["melt and quench of 2 cells with the learned potential PET-MAD, 64 runs (180 atoms): 2,387 to 5,662 s each on 4 vCPUs (AMD EPYC, Intel Xeon).", "r²SCAN relaxation, 128 runs (180 atoms): 97 to 650 s each on 16 vCPUs (AMD EPYC, Intel Xeon).", "HSE06 single point, 4 runs (180 atoms): 464 to 600 s each on 16 vCPUs (AMD EPYC)."]}